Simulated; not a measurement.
{"material": "amorphous SiO₂/largely crystalline HfO₂ with an oxide layer of 75% Pm and 25% Mg", "family": "dipole layers between amorphous silica and largely crystalline hafnia", "design": {"dopant": "Pm", "codopant": "Mg", "share": 25}, "added_cations_1e14_per_cm2": {"Mg": 1.81, "Pm": 5.44}, "method": "Learned potentials made this structure. NEP89 quenched the two films, and PET-MAD relaxed them, and then, with every mass set to 25 u, melted the middle of the stack at 5000 K, held it at 3200 K for 4.5 ps, cooled it to 1400 K in 9 ps and then to 100 K, and relaxed it. r²SCAN in our DFT code at 500 eV (PAW, Γ point, dipole correction) then relaxed it for up to 12 steps, towards 0.12 eV/Å. Atoms tagged 0 stayed where the potentials put them, and those tagged 2 moved as one body. The undoped stacks' and crystalline oxides' values were calculated beforehand in our DFT code, with the same PAW files. A threshold shift is the vacuum step of a blank, which is the same stack with a layer of HfO₂, less this stack's. The learned potential is poor for open 4f shells, so it melted La in place of Pm, and only the DFT relaxation tells the two apart. There Pm is trivalent, with its 4f electrons held in the core, so their levels are left out of the gap.", "check_against_measurements": "This method missed its check: for six elements, differences between mean shifts were 0.32 V off, where 0.25 was allowed and predicting no change gives 0.44. That supports a large change's direction, and not its size. The other quantities are unchecked. No measured shift was compared for Pm.", "limits": "There is no silicon channel, gate metal or fixed charge, and the layer was put at the interface by hand. The potentials have no explicit long-range electrostatics. PET-MAD's energies favour large dipoles more than r²SCAN's do, so it probably exaggerates differences between layers. The slab's free faces can set its gap. The melt's height is fixed by an assumed volume for each oxide, which the added thickness mostly repeats.", "note": "This is one small glass. Its step scatters from glass to glass by 0.6 to 1.2 V, depending on the layer, so only the mean of many is a prediction. A state's shares are as our DFT code divides it among the atoms, and another division would give other shares.", "caution": "Some of these results are doubtful; see the notes after them.", "zero_of_the_shifts": "The blank only adds HfO₂ to HfO₂, which should shift nothing, yet its vacuum step lies 0.26 ± 0.05 V from that of the stack with no layer, for an unknown cause. So the zero of these shifts is unsure by about that much, and those from the blank were mostly more negative than the measured ones.", "threshold_shift_of_all_cells_V": {"mean": -0.619, "standard_error": 0.078, "cells": 128, "mean_from_the_stack_with_no_layer": -0.355}, "r2SCAN": {"vacuum_step_hafnia_less_silica_eV": -1.348, "slab_gap_eV": 3.94, "highest_filled_state_shares": {"O": 0.95, "Si": 0.02, "Hf": 0.0, "Pm": 0.02, "Mg": 0.0}, "lowest_empty_state_shares": {"O": 0.48, "Si": 0.0, "Hf": 0.51, "Pm": 0.0, "Mg": 0.0}, "threshold_shift_V": -0.08, "largest_force_left_eV_per_angstrom": 0.077, "dopants": {"Mg": {"effective_coordination_number": 3.15, "oxygen_bond_angstrom": 1.905, "share_of_its_oxygens_on_Si": 1.0, "share_of_its_oxygens_on_Hf": 0.0}, "Pm": {"effective_coordination_number": 5.66, "oxygen_bond_angstrom": 2.406, "share_of_its_oxygens_on_Si": 0.59, "share_of_its_oxygens_on_Hf": 0.48}}, "Si_O_Si_bridges": 39, "oxygens_on_one_Si": 18, "O_O_bonds": 0}, "structure_from_the_learned_potentials": {"cell_angstrom": [10.5, 10.5, 29.0], "elements": "O Si Si Si O O O Si O O O Si Si O Si O Si Si Si O Si O O Si O O O Si Si O O O O O Si O O Si O O Si O O O O Si O O Si O O O O Si O Si O O O Si Si O O Si O O O O O O O O O O O O O O O Hf O O O Hf O O O Hf O O Hf O Hf O O O O Hf O O O Hf O O Hf O O Hf Hf Hf O O O Hf O Hf O O O O O Hf Hf Hf Hf O O O Hf Hf O O Hf O O O Hf Hf Hf O Hf O O O O O O O O Pm Pm O O O Pm Pm Pm O O Pm O Mg Mg", "tags": "0011110000011011100100011010011000111010011111001101010011111000110111101221211111121212122121112112222112212112212122121212211112221222112122211111111111111111111", "positions_angstrom": [[3.377, 3.662, 5.86], [4.443, 4.417, 6.844], [6.976, 6.361, 9.041], [2.035, 2.395, 13.422], [9.035, 4.312, 14.215], [1.375, 5.99, 11.703], [4.053, 10.207, 8.309], [3.452, 9.07, 7.306], [10.32, 10.194, 5.674], [0.429, 7.787, 6.957], [9.6, 4.135, 7.172], [2.698, 6.178, 15.097], [5.269, 0.326, 9.119], [0.727, 4.237, 5.217], [4.83, 2.2, 14.485], [5.859, 1.639, 8.464], [1.229, 7.602, 11.39], [1.226, 7.245, 8.306], [0.24, 4.218, 8.29], [2.253, 3.503, 12.261], [5.361, 7.169, 6.789], [0.87, 9.965, 8.129], [9.397, 2.346, 5.183], [7.022, 8.025, 13.843], [4.984, 1.637, 12.929], [4.699, 8.564, 6.402], [8.491, 2.698, 9.808], [9.644, 3.925, 5.585], [10.428, 0.563, 8.804], [6.92, 6.978, 15.153], [8.975, 10.454, 9.274], [4.219, 6.012, 6.722], [7.773, 5.666, 7.816], [6.551, 6.678, 5.797], [5.497, 1.65, 11.401], [3.69, 5.184, 10.879], [0.131, 3.942, 9.876], [0.819, 9.331, 6.629], [3.654, 1.294, 17.949], [2.749, 7.837, 8.144], [1.814, 3.294, 6.063], [8.024, 6.929, 9.993], [3.197, 2.546, 14.582], [8.995, 5.569, 16.741], [8.805, 1.695, 14.504], [2.625, 5.082, 12.133], [6.019, 4.172, 6.452], [0.948, 5.666, 8.402], [7.724, 10.39, 10.33], [6.482, 9.785, 9.481], [9.992, 1.498, 7.551], [10.461, 8.044, 12.319], [1.41, 1.772, 5.653], [4.651, 4.358, 9.891], [2.364, 9.515, 6.178], [7.235, 5.285, 6.307], [2.088, 5.065, 16.136], [5.223, 3.101, 10.737], [0.775, 7.762, 9.812], [9.873, 2.68, 10.537], [9.617, 2.898, 13.801], [4.112, 3.984, 8.369], [5.928, 7.349, 8.316], [10.37, 1.303, 5.969], [9.806, 2.587, 12.178], [8.332, 9.571, 11.554], [1.483, 3.366, 7.661], [8.17, 9.134, 14.298], [4.56, 0.581, 10.629], [0.702, 2.772, 14.334], [6.106, 5.044, 9.586], [8.346, 4.826, 5.19], [0.37, 1.389, 10.129], [3.487, 5.313, 22.0], [10.486, 0.062, 21.996], [8.922, 1.281, 20.096], [6.985, 7.84, 21.809], [7.302, 7.457, 18.12], [5.127, 1.174, 20.22], [3.589, 2.427, 19.627], [5.387, 6.766, 20.152], [1.967, 9.018, 19.95], [6.087, 5.302, 17.496], [10.487, 3.839, 23.385], [2.125, 3.414, 18.585], [8.735, 2.545, 23.756], [5.22, 3.667, 19.557], [1.736, 1.175, 22.279], [0.964, 7.229, 17.811], [5.235, 7.797, 23.765], [3.487, 3.837, 23.382], [2.849, 9.812, 16.003], [5.238, 1.174, 22.279], [6.989, 1.722, 17.44], [10.086, 2.444, 17.659], [0.192, 10.186, 15.21], [3.485, 2.586, 21.796], [1.04, 8.807, 16.375], [6.149, 9.217, 16.369], [1.74, 4.985, 23.816], [3.486, 0.059, 21.993], [8.736, 6.431, 22.296], [1.735, 2.545, 23.75], [9.527, 8.207, 16.574], [4.529, 10.265, 16.957], [8.736, 10.242, 23.813], [10.487, 5.315, 22.004], [6.57, 5.176, 19.391], [10.485, 9.094, 23.392], [1.705, 5.327, 18.118], [8.014, 3.639, 19.25], [5.236, 2.544, 23.751], [10.479, 2.59, 21.798], [9.975, 3.07, 19.46], [5.237, 4.984, 23.815], [9.411, 6.824, 18.183], [10.477, 7.841, 21.81], [8.734, 7.798, 23.771], [2.589, 6.134, 19.699], [6.985, 2.588, 21.797], [10.439, 5.034, 18.973], [8.736, 1.178, 22.282], [6.933, 1.686, 19.396], [5.238, 6.426, 22.293], [6.988, 3.837, 23.384], [9.305, 8.808, 19.446], [4.359, 8.442, 18.055], [1.558, 1.316, 20.16], [7.386, 8.451, 19.81], [3.486, 9.093, 23.388], [6.988, 5.313, 22.001], [1.737, 10.24, 23.81], [0.396, 10.094, 19.735], [5.235, 10.24, 23.811], [1.734, 7.798, 23.763], [8.738, 4.986, 23.817], [5.739, 7.217, 16.702], [3.5, 7.829, 19.72], [6.986, 9.092, 23.391], [6.859, 10.154, 19.06], [1.736, 6.427, 22.293], [6.987, 0.06, 21.996], [3.484, 7.838, 21.808], [8.34, 6.376, 20.083], [4.002, 6.849, 15.757], [1.507, 7.325, 14.949], [2.516, 8.44, 11.825], [5.632, 8.624, 13.35], [7.863, 6.985, 12.927], [9.478, 6.578, 14.62], [8.259, 10.253, 16.349], [0.662, 10.307, 17.809], [4.972, 0.823, 15.299], [3.091, 5.577, 13.613], [10.0, 10.36, 13.036], [3.685, 9.676, 13.267], [7.581, 3.691, 16.232], [5.778, 3.382, 14.88], [1.903, 0.876, 12.953], [1.534, 1.745, 16.669], [7.026, 1.165, 11.201], [6.946, 3.104, 8.909], [8.756, 7.715, 11.43]]}, "structure_after_r2SCAN": {"cell_angstrom": [10.5, 10.5, 29.0], "elements": "O Si Si Si O O O Si O O O Si Si O Si O Si Si Si O Si O O Si O O O Si Si O O O O O Si O O Si O O Si O O O O Si O O Si O O O O Si O Si O O O Si Si O O Si O O O O O O O O O O O O O O O Hf O O O Hf O O O Hf O O Hf O Hf O O O O Hf O O O Hf O O Hf O O Hf Hf Hf O O O Hf O Hf O O O O O Hf Hf Hf Hf O O O Hf Hf O O Hf O O O Hf Hf Hf O Hf O O O O O O O O Pm Pm O O O Pm Pm Pm O O Pm O Mg Mg", "tags": "0011110000011011100100011010011000111010011111001101010011111000110111101221211111121212122121112112222112212112212122121212211112221222112122211111111111111111111", "positions_angstrom": [[3.377, 3.662, 5.86], [4.443, 4.417, 6.844], [7.007, 6.396, 9.042], [2.197, 2.309, 13.361], [9.234, 4.294, 14.11], [1.476, 6.002, 11.761], [4.053, 10.207, 8.309], [3.452, 9.07, 7.306], [10.32, 10.194, 5.674], [0.429, 7.787, 6.957], [9.6, 4.135, 7.172], [2.986, 6.081, 14.989], [5.32, 0.246, 9.113], [0.727, 4.237, 5.217], [5.001, 2.176, 14.414], [5.944, 1.544, 8.467], [1.469, 7.625, 11.399], [1.226, 7.245, 8.306], [0.24, 4.218, 8.29], [2.331, 3.454, 12.221], [5.361, 7.169, 6.789], [0.87, 9.965, 8.129], [9.397, 2.346, 5.183], [7.331, 8.106, 13.652], [5.043, 1.698, 12.83], [4.699, 8.564, 6.402], [8.517, 2.694, 9.86], [9.644, 3.925, 5.585], [10.428, 0.563, 8.804], [7.235, 7.012, 14.94], [8.959, 10.451, 9.18], [4.219, 6.012, 6.722], [7.773, 5.666, 7.816], [6.551, 6.678, 5.797], [5.584, 1.648, 11.329], [3.733, 5.155, 10.823], [0.157, 3.923, 9.879], [0.819, 9.331, 6.629], [3.935, 1.146, 17.68], [2.749, 7.837, 8.144], [1.814, 3.294, 6.063], [8.046, 7.023, 9.97], [3.345, 2.431, 14.551], [9.234, 5.473, 16.546], [8.944, 1.702, 14.532], [2.724, 5.035, 12.099], [6.019, 4.172, 6.452], [0.948, 5.666, 8.402], [7.791, 10.341, 10.318], [6.512, 9.703, 9.533], [9.992, 1.498, 7.551], [10.777, 8.223, 12.333], [1.41, 1.772, 5.653], [4.713, 4.362, 9.853], [2.364, 9.515, 6.178], [7.235, 5.285, 6.307], [2.485, 4.938, 16.038], [5.342, 3.079, 10.623], [0.811, 7.736, 9.857], [9.916, 2.649, 10.545], [9.789, 2.85, 13.786], [4.112, 3.984, 8.369], [5.928, 7.349, 8.316], [10.37, 1.303, 5.969], [9.914, 2.466, 12.181], [8.577, 9.603, 11.489], [1.483, 3.366, 7.661], [8.418, 9.247, 14.184], [4.62, 0.542, 10.633], [0.869, 2.659, 14.296], [6.151, 5.07, 9.579], [8.346, 4.826, 5.19], [0.395, 1.356, 10.124], [3.934, 5.17, 21.785], [10.933, -0.082, 21.782], [9.35, 1.185, 19.92], [7.432, 7.697, 21.595], [7.631, 7.358, 17.943], [5.553, 1.009, 19.978], [3.973, 2.236, 19.385], [5.769, 6.61, 19.947], [2.373, 8.828, 19.88], [6.436, 5.206, 17.272], [10.934, 3.696, 23.171], [2.402, 3.268, 18.505], [9.182, 2.402, 23.542], [5.629, 3.508, 19.315], [2.183, 1.032, 22.065], [1.312, 7.103, 17.614], [5.682, 7.654, 23.551], [3.934, 3.694, 23.168], [3.135, 9.654, 15.569], [5.685, 1.031, 22.065], [7.402, 1.704, 17.218], [10.459, 2.174, 17.509], [0.426, 10.248, 15.203], [3.932, 2.443, 21.582], [1.306, 8.693, 16.164], [6.457, 9.169, 16.228], [2.187, 4.842, 23.602], [3.933, -0.084, 21.779], [9.183, 6.288, 22.082], [2.182, 2.402, 23.536], [9.831, 8.115, 16.362], [4.734, 10.102, 16.655], [9.184, 10.098, 23.599], [10.934, 5.172, 21.79], [6.964, 5.04, 19.158], [10.932, 8.951, 23.178], [2.061, 5.195, 17.982], [8.421, 3.533, 19.045], [5.683, 2.4, 23.537], [10.926, 2.447, 21.584], [10.42, 2.928, 19.249], [5.684, 4.841, 23.601], [9.766, 6.695, 17.971], [10.924, 7.698, 21.596], [9.181, 7.655, 23.557], [2.91, 6.014, 19.581], [7.432, 2.445, 21.582], [10.763, 4.899, 18.717], [9.183, 1.035, 22.068], [7.361, 1.606, 19.176], [5.686, 6.283, 22.079], [7.435, 3.694, 23.17], [9.736, 8.67, 19.237], [4.655, 8.326, 17.834], [2.044, 1.12, 19.978], [7.81, 8.365, 19.6], [3.933, 8.95, 23.174], [7.435, 5.17, 21.787], [2.184, 10.097, 23.596], [0.847, 9.914, 19.566], [5.682, 10.097, 23.597], [2.181, 7.655, 23.549], [9.185, 4.843, 23.603], [6.073, 7.149, 16.51], [3.897, 7.669, 19.531], [7.434, 8.949, 23.177], [7.448, 10.089, 18.776], [2.184, 6.284, 22.079], [7.434, -0.083, 21.782], [3.931, 7.695, 21.594], [8.739, 6.274, 19.863], [4.302, 6.791, 15.59], [1.711, 7.132, 14.814], [2.859, 8.332, 11.682], [5.923, 8.674, 13.161], [8.255, 7.096, 12.772], [9.661, 6.542, 14.509], [8.512, 10.256, 16.234], [1.277, 10.096, 17.673], [5.275, 0.765, 15.116], [3.354, 5.465, 13.516], [10.152, 10.38, 13.033], [3.977, 9.714, 12.986], [7.785, 3.64, 16.03], [5.928, 3.376, 14.797], [2.073, 0.799, 12.859], [1.806, 1.512, 16.463], [7.089, 1.103, 11.19], [6.974, 3.055, 8.934], [9.148, 7.773, 11.218]]}, "notes_on_the_results": {"known_limit": "Where our DFT code holds a lanthanide's 4f shell in the core, it uses pslibrary's PAW files with an added f projector. That projector was set by agreement with VASP, so a repeat in VASP isn't wholly independent. "}, "run_times": ["melt and quench of 2 cells with the learned potential PET-MAD, 64 runs (163 atoms): 2,687 to 6,973 s each on 4 vCPUs (AMD EPYC, Intel Xeon).", "r²SCAN relaxation in our DFT code, 128 runs (163 atoms): 160 to 1,145 s each on 16 vCPUs (AMD EPYC, Intel Xeon).", "HSE06 single point in our DFT code, 4 runs (163 atoms): 549 to 961 s each on 16 vCPUs (AMD EPYC, Intel Xeon)."]}